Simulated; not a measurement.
{"formula": "Sc6CrS8", "space_group": "I4/mmm", "property": "magnetic ground state among collinear orders", "method": {"name": "r²SCAN", "program": "dft", "known_error": "On metals of V to Ni other than oxides and halides in our tests, it told rightly whether a magnet has a net moment or is an antiferromagnet in 82 of 96, made strong magnets' net moments 14% too large on average, and gave moments to 13 of 22 that have no magnetic order. Its competing phases and elements may have used any of our builds. Put on one zero, their energies agreed within 0.13 meV per atom in nine of ten, but about one magnetic run in fifty ended in another state."}, "notes": ["The moments are spins alone, and a site's is that within a sphere whose radius is about 0.4 of its atom's shortest bond.", "The polarisation is averaged over about 0.1 eV.", "Moments that are too large can reverse the polarisation's sign, as they do in iron.", "In our tests r²SCAN made most magnetic metals' net moments too large, a few by over half. A weak moment can be several times too large, and even a large one may not be real.", "Without a U, r²SCAN can turn an insulating sulfide or selenide with moments into a metal, as r²SCAN did GaV₄S₈ in our tests, though most such metals had no gap in HSE06 either.", "r²SCAN puts the magnetic metals Cr, Fe and Co too low in energy beside many of their compounds, so this crystal's energy above the hull may be too high."], "caution": "Some of these results are doubtful; see the notes after them.", "values": {"magnetic_order": "ferromagnetic", "kind_of_order_is_decided_in_this_method": false, "net_moment_μB_per_formula_unit": 3.87, "magnetisation_T": 0.16, "site_moments_μB": {"Cr": 3.35}, "spin_polarisation_at_fermi_level_percent": 0, "list_of_orders_from_another_structure_or_filling": [{"order": "parallel spins", "energy_meV_per_magnetic_atom": 0}, {"order": "spins opposed in all of the Cr–Cr pairs at 7.30 Å and half at 7.34 Å", "energy_meV_per_magnetic_atom": 0.5}, {"order": "spins opposed in half of the Cr–Cr pairs at 7.30 Å and half at 7.34 Å", "energy_meV_per_magnetic_atom": 2.9}, {"order": "spins opposed in none of the Cr–Cr pairs at 7.30 Å and all at 7.34 Å", "energy_meV_per_magnetic_atom": 10.9}]}, "structure": {"cell": {"a": 7.304, "c": 10.435}, "sites": [["Sc", "4c", 0, 0.5, 0], ["Sc", "8f", 0.25, 0.25, 0.25], ["Cr", "2a", 0, 0, 0], ["S", "4d", 0, 0.5, 0.25], ["S", "4e", 0, 0, 0.2592], ["S", "8h", 0.2401, 0.2401, 0]], "relaxed_in": "r²SCAN", "starting_structure": "a calculated one from the Alexandria database"}, "ground_state": {"method": "r²SCAN", "program": "dft", "energy_above_hull_meV_per_atom": 68}, "notes_on_the_results": {"notes": ["Opposed spins lay about as low or lower in the rougher runs, and that order may not have been relaxed in the structure by which parallel spins then gained, so the kind of order isn't decided.", "By their coarse meshes of k-points, the list's energies can be several meV off.", "The runs in the list of orders had another structure, spin state or filling of the orbitals than the ground state, so their energies don't measure the coupling of its spins.", "The crystal's relaxation began in space group Fm-3m with 15 atoms in the primitive cell, and didn't keep that symmetry.", "This is the lowest state found from 12 collinear starts. The list's distances and energies, per Cr, are from rougher runs with fewer k-points, on one structure close to the final one. With the two compared states relaxed and with the full k-points, the best other state lies 6.8 meV per Cr higher.", "The starting structure's symmetry leaves electrons in a partly filled degenerate level, so strains that split it were tried too, and led to this state.", "Parallel spins gain 77 meV per Cr on leaving the crystal's symmetry, under which the electrons share a degenerate level's orbitals equally. That comes from filling some of those orbitals rather than others, together with the distortion, and mostly from the filling if the atoms hardly move."]}}